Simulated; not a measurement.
{"formula": "SrMg2P2", "space_group": "P-3m1", "property": "effective masses", "method": {"name": "r²SCAN without spin–orbit coupling or phonons, as the bare bands' conductivity masses, averaged over each edge's carriers at 300 K", "program": "The DFT code and BoltzTraP2 26.3.1", "known_error": "In our tests against HSE06 with spin–orbit coupling, r²SCAN's mean masses were 8% off for the electrons of 12 semiconductors and 13% off for the holes of nine, which were mostly too light."}, "notes": ["A carrier's mass is the harmonic mean over directions.", "The distance to the next band is the least at one k-point, among the states within 0.1 eV of the edge.", "Spin–orbit coupling splits a degenerate valence top, and can make the holes' density-of-states mass lighter.", "The remaining notes are on the crystal's structure and ground state.", "The gap in r²SCAN is typically 20 to 30% too narrow, by our tests."], "structure": {"cell": {"a": 4.298, "c": 7.257}, "sites": [["Sr", "1a", 0, 0, 0], ["Mg", "2d", "1/3", "2/3", 0.3713], ["P", "2d", "1/3", "2/3", 0.7344]], "relaxed_in": "r²SCAN", "starting_structure": "a calculated one, made by putting other elements into a structure from the Materials Project or the Crystallography Open Database and relaxing it with the learned potential PET-OMat"}, "values": {"electron_mass_mₑ": 0.41, "electron_masses_by_direction_mₑ": {"in the ab plane": 0.3, "along c": 1.8}, "electron_density_of_states_mass_mₑ": 1.4, "effective_density_of_conduction_states_at_300_K_per_cm3": 4.1e+19, "conduction_bottom_at": "M", "distance_to_the_next_conduction_band_eV": 1.52, "hole_mass_mₑ": 0.71, "hole_masses_by_direction_mₑ": {"in the ab plane": 0.68, "along c": 0.78}, "hole_density_of_states_mass_mₑ": 1.8, "effective_density_of_valence_states_at_300_K_per_cm3": 5.9e+19, "valence_top_at": "Γ", "distance_to_the_next_valence_band_eV": 0.0}, "ground_state": {"method": "r²SCAN", "program": "dft", "energy_above_hull_meV_per_atom": 0, "magnetic_order": "none"}, "notes_on_the_results": {"notes": ["Two bands meet at the valence top."]}, "run_times": {"this_property": ["r²SCAN single point with band energies, 7 runs (5 atoms, 108 k-points): from 5 s (bands at 1 k-point) to 16 s (bands at 280 k-points) on 4 vCPUs (AMD EPYC), summing to 67 s.", "BoltzTraP2, band interpolation and Boltzmann transport (5 atoms, 4 bands, 637 irreducible k-points): 39 s on 4 vCPUs (AMD EPYC).", "Together these used 7.1 vCPU-minutes."]}}